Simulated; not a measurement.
{"formula": "Ti2IrSe6", "space_group": "C2/m", "property": "optical response and colour of a metal", "method": {"name": "r²SCAN+rVV10", "program": "dft", "known_error": "In our tests on 21 metals, its reflectance near 633 nm missed the measured one by 4 percentage points in the median, but by 19 to 28 in copper, TiN and AuAl₂, and in an earlier test by 38 in VN."}, "notes": ["The spectrum is that of independent particles, without local fields or spin–orbit coupling. The free electrons' damping isn't calculated, but taken as 0.1 eV. The transitions between bands are smeared by 0.1 eV, and their lifetimes, which would smooth peaks and dips, are left out.", "A reflectance is a flat surface's at normal incidence, and the colour is that of its mirror reflection in daylight. They and ε are means over polarisations. The film is free-standing and has that mean ε, and the sunlight is AM1.5G. The sphere is far smaller than the wavelength, and a value for a range is a mean over photon energy. The dip is the lowest clear local minimum from 390 to 750 nm, and its place is only rough.", "The lowest plasmon is taken as the first energy at which ε₁ rises through zero with an ε₂ under 2, or under 5 if that zero is sharp. The strongest peak of energy loss can lie far higher."], "caution": "Some of these results are doubtful; see the notes after them.", "values": {"unscreened_plasma_energy_of_free_electrons_eV": 2.15, "least_unscreened_plasma_energy_over_polarisations_eV": 0.57, "polarisation_of_plasmon_and_onset": "in the direction in which the crystal conducts best", "lowest_plasmon_eV": 7.89, "interband_onset_eV": null, "reflectance_percent": {"450 nm": 36, "550 nm": 39, "633 nm": 35, "650 nm": 34}, "permittivity_at_633_nm": {"ε1": 10, "ε2": 7.8}, "dip_in_reflectance": {"wavelength_nm": 660, "reflectance_percent": 34}, "interband_ε2": {"0.5 eV": 5.2, "0.75 eV": 8.2, "1 eV": 12, "1.25 eV": 12, "1.5 eV": 9.2, "2 eV": 8.1, "3 eV": 9.3, "5 eV": 7.4}, "colour_CIELAB": {"L*": 68, "a*": -4, "b*": 2, "C*": 5}, "sunlight_absorbed_by_an_opaque_piece_percent": 61, "daylight_through_a_10_nm_film_percent": 37, "width_of_hyperbolic_range_eV": 0.36, "absorption_of_a_small_sphere_in_water_um2_per_um3": {"400 to 700 nm": 11, "700 to 1350 nm": 4.9}, "mean_interband_ε2_from_800_to_2500_nm": 10}, "structure": {"cell": {"a": 15.949, "b": 3.555, "c": 7.394, "beta": 111.23}, "sites": [["Ti", "4i", 0.344, 0, 0.6884], ["Ir", "2a", 0, 0, 0], ["Se", "4i", 0.1683, 0, 0.0805], ["Se", "4i", 0.1666, 0, 0.5681], ["Se", "4i", 0.4933, 0, 0.2346]], "relaxed_in": "r²SCAN+rVV10", "starting_structure": "a calculated one from the Alexandria database"}, "ground_state": {"method": "r²SCAN+rVV10", "program": "dft", "energy_above_hull_meV_per_atom": 36, "magnetic_order": "none"}, "notes_on_the_results": {"notes": ["The free electrons' plasma energy is 2.15 eV (3.6 along b, 0.6 at 39° from c and 0.6 at 18° from a). The plasmon is given for light polarised in the direction in which the crystal conducts best. That polarisation's ε₁ first rises through zero at 0.90 eV, but with an ε₂ of 7.7 that is too damped to count as a plasmon. The lowest zero that is sharp, or has little loss, is the plasmon at 7.89 eV.", "Up to 8 eV, the mean ε₂ of the transitions between bands has local peaks of 12 at 1.2 eV, 12 at 2.3 eV and 13 at 3.7 eV. For light polarised in the direction in which the crystal conducts best, the ε₂ of the transitions between bands is already over 1 at 0.3 eV, the lowest energy that is looked at, so no onset is given. A clear window, in which it stays under 1 just above the plasmon, is looked for only where the plasmon lies under 5 eV.", "At 633 nm, depending on the polarisation, the reflectance runs from 32 to 39%, a contrast of 6 points by the unrounded values.", "Between 0.5 and 5 eV, a small sphere of it in water absorbs with its most prominent peak at 1.77 eV, where its cross-section for each volume is 7.4 μm² per μm³ and ε is 5.2 + 8.1i for the polarisation that absorbs most. By 5 eV that cross-section has risen further, to 59. The sphere's plasmon needs ε₁ near −3.5 and a small ε₂.", "From 0.3 eV, the lowest energy that is looked at, to 0.66 eV the crystal is hyperbolic: ε₁ is negative for one polarisation and positive for another, and in both larger in size than ε₂. The loss matters least at 0.39 eV, where ε is −65 + 23i along b and 26 + 2.7i at 55° from a. Its upper end is set by the negative ε₁, and just beyond it ε is −11 + 11i along b.", "Local fields would change ε most for light polarised perpendicular to its layers. Its free electrons move almost only along one direction. Such a metal often opens a gap by a Peierls distortion, which needs a larger cell or less symmetry than the relaxation allows."]}, "run_times": {"this_property": ["r²SCAN+rVV10 single point with independent-particle optics (9 atoms, 405 k-points, 140 bands, k·p interpolation between the k-points): 44 s on 16 vCPUs (AMD EPYC)."]}}